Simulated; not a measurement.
{"formula": "MgAlO(PO4)", "space_group": "P2_1/c", "property": "Bader charges", "method": {"name": "r²SCAN, with Bader's analysis of the density", "program": "our DFT code", "known_error": "In our tests on over 100 crystals, our DFT code's and VASP's mean charges of an element differed by 0.01 e in the median, and by about 0.3 e at most, in perchlorates, where our DFT code's match a calculation with all the electrons."}, "notes": ["Sites are numbered by element in the order of the structure's list, and are given only where an element's atoms differ by 0.05 e or more.", "A Bader charge is not an oxidation state: in a salt it's usually smaller, and in an alloy it also counts how the atoms share the space.", "Our own script averages the atoms' charges, and gives any maximum of the density on a bond between two like atoms of a non-metal or metalloid to those atoms.", "The remaining notes are on the crystal's structure and ground state.", "The gap in r²SCAN is typically 20 to 30% too narrow, by our tests."], "structure": {"cell": {"a": 7.111, "b": 10.342, "c": 5.454, "beta": 98.51}, "sites": [["Mg", "4e", 0.0154, 0.1421, 0.1162], ["Al", "4e", 0.36, 0.1747, 0.5573], ["P", "4e", 0.2188, 0.5983, 0.9327], ["O", "4e", 0.0857, 0.6846, 0.0599], ["O", "4e", 0.1107, 0.5457, 0.688], ["O", "4e", 0.2688, 0.2191, 0.2554], ["O", "4e", 0.2853, 0.015, 0.6069], ["O", "4e", 0.3914, 0.6768, 0.8819]], "relaxed_in": "r²SCAN", "starting_structure": "a calculated one from the Materials Project"}, "values": {"mean_charges_e": {"Mg": 1.78, "Al": 2.58, "P": 3.91, "O": -1.65}, "charges_of_unlike_sites_e": {"O1": -1.64, "O2": -1.64, "O3": -1.71, "O4": -1.65, "O5": -1.64}, "mean_basin_volumes_Å3": {"Mg": 5.1, "Al": 3.5, "P": 2.7, "O": 16.8}}, "ground_state": {"method": "r²SCAN", "program": "our DFT code", "energy_above_hull_meV_per_atom": 0, "magnetic_order": "none"}, "notes_on_the_results": {"notes": ["The basins leave out 4% of the cell, where the density is under 0.001 electrons per bohr³."]}, "run_times": {"this_property": ["Our DFT code, r²SCAN single point with Bader charges (32 atoms, 108 k-points): 18 s on 16 vCPUs (AMD EPYC)."]}}